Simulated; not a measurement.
{"formula": "CsGdZnTeSe2", "space_group": "Cmcm", "property": "band gap", "method": {"name": "HSE06, without phonons or spin–orbit coupling, but for the values that name the coupling", "program": "dft", "known_error": "In our tests on 150 semiconductors to which it gave 1 to 4 eV, HSE06 missed the measured gap by 0.3 eV on average, and was up to about 1 eV too narrow in ionic ones."}, "notes": ["Whether the gap is direct is judged in the zone of the magnetic cell, which is twice as large as the crystal's primitive cell and folds its bands.", "That is with the moments along c, and is only an estimate, since a magnet's band edges may be other states in the two methods.", "The remaining notes are on the crystal's structure and ground state.", "r²SCAN+rVV10 can choose the wrong magnetic order, or give one to a crystal that really has none."], "caution": "The crystal's structure or ground state is in some doubt; see the notes after the results.", "structure": {"cell": {"a": 4.238, "b": 16.511, "c": 11.43}, "sites": [["Cs", "4c", 0, 0.238, 0.25], ["Gd", "4a", 0, 0, 0], ["Zn", "4c", 0, 0.5303, 0.25], ["Te", "4c", 0, 0.9279, 0.25], ["Se", "8f", 0, 0.3905, 0.5697]], "relaxed_in": "r²SCAN+rVV10", "starting_structure": "a calculated one from the Open Quantum Materials Database"}, "values": {"band_gap_eV": 2.74, "gap_type": "indirect", "least_direct_gap_eV": 2.83, "band_gap_with_spin_orbit_eV": 2.47}, "ground_state": {"method": "r²SCAN+rVV10", "program": "dft", "energy_above_hull_meV_per_atom": 18, "band_gap_eV": 2.3, "band_gap_with_spin_orbit_eV": 2.03, "magnetic_order": "antiferromagnetic"}, "notes_on_the_results": {"notes": ["The gap with spin–orbit coupling is HSE06's, less the 0.27 eV that the coupling takes from the gap in r²SCAN+rVV10 on this structure.", "The remaining notes are on the crystal's structure and ground state.", "The ground state's band edges weren't searched for again with spin–orbit coupling, so its gap with that may be too wide."]}, "run_times": {"this_property": ["HSE06 single point with band energies (24 atoms, 8 k-points, bands at 4 k-points, spin-polarised): 47 s on 32 vCPUs (AMD EPYC).", "PBEsol+U single point (24 atoms, 4 k-points, spin-polarised): 25 s on 4 vCPUs (Intel Xeon).", "HSE06 single point (24 atoms, 8 k-points, spin-polarised): 45 s on 32 vCPUs (Intel Xeon).", "Together these used 51 vCPU-minutes."]}}